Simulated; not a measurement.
{"formula": "Ta2MnRu", "space_group": "Fm-3m", "property": "plasma frequency and Fermi velocity", "method": {"name": "r²SCAN", "program": "The DFT code and BoltzTraP2 26.3.1", "known_error": "In our tests on 28 metals, its plasma frequencies missed the measured ones by 13% in the median and were mostly too high, most of all in the magnets Fe and FeSn, at 1.7 and 2.6 times the measured."}, "notes": ["BoltzTraP2 interpolated the bands from 1903 irreducible k-points. The sums over the Fermi surface are at 300 K, without spin–orbit coupling. The plasma frequency is Drude's, unscreened. All electrons are taken to have one mean free path λ, which isn't calculated. Correlations that make electrons heavier are left out."], "values": {"plasma_frequency_eV": 4.34, "rms_fermi_velocity_1e5_m_per_s": 3.86, "resistivity_times_mean_free_path_1e-16_ohm_m2": 11.7}, "structure": {"cell": {"a": 6.207}, "sites": [["Ta", "8c", 0.25, 0.25, 0.25], ["Mn", "4a", 0, 0, 0], ["Ru", "4b", 0.5, 0.5, 0.5]], "relaxed_in": "r²SCAN", "starting_structure": "a calculated one from the Alexandria database"}, "ground_state": {"method": "r²SCAN", "program": "dft", "energy_above_hull_meV_per_atom": 63, "magnetic_order": "none"}, "notes_on_the_results": {"notes": ["On their own k-mesh, these sums have 0.72 states per eV and atom at the Fermi level."]}, "run_times": {"this_property": ["r²SCAN single point with band energies, 8 runs (4 atoms, 9×9×9 k-mesh): from 6 s (bands at 286 k-points) to 27 s (bands at 320 k-points) on 4 vCPUs (Intel Xeon), summing to 2.0 min.", "r²SCAN single point with band energies (4 atoms, 9×9×9 k-mesh, bands at 1,903 k-points): 7 s on 16 vCPUs (AMD EPYC).", "BoltzTraP2, band interpolation and Boltzmann transport, 5 runs (4 atoms, 6 bands): from 11 s (56 irreducible k-points) to 54 s (1,903 irreducible k-points) on 4 vCPUs (Intel Xeon), summing to 1.8 min.", "Together these used 17 vCPU-minutes."]}}